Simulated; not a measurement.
{"formula": "Sr2AlRuO6", "space_group": "Fm-3m", "property": "relaxed structure and formation energy", "method": {"name": "r²SCAN", "program": "dft", "known_error": "On oxides and halides in our tests, it missed measured formation enthalpies by 0.07 eV per atom and volumes by 1% on average. Its competing phases and elements may have used any of our builds. Put on one zero, their energies agreed within 0.13 meV per atom in nine of ten, but about one magnetic run in fifty ended in another state."}, "notes": ["A learned potential took the relaxation's first steps, and DFT finished it. No distortion of lower symmetry was looked for, except any that an order of spins or orbitals brings, so the crystal may be unstable against one.", "The hull is built from a list of measured and predicted phases of these elements, in the same method. Most of those were relaxed by a learned potential and then loosely by DFT, which in a few left the potential's cell as it was.", "In our tests the cohesive energies of 22 transition metals missed by 0.4 eV per atom on average, and a compound carries its elements' errors in proportion.", "The formation energy is relative to fcc Sr (ferromagnetic in r²SCAN, unlike the real metal; the moments lower that metal by about 8 meV per Sr atom), fcc Al, hcp Ru and O₂ molecules.", "Our list of phases has no other structure of this formula, so none was compared.", "Its gap is called direct or indirect in the zone of the magnetic cell, which is twice as large as the crystal's primitive cell and folds its bands.", "The calculation leaves out spin–orbit coupling, which is strong on Ru, and can change or remove the moments, and with them the order and any gap.", "r²SCAN can choose the wrong magnetic order, or give one to a crystal that really has none."], "caution": "Some of these results are doubtful; see the notes after them.", "structure": {"cell": {"a": 7.695}, "sites": [["Sr", "8c", 0.25, 0.25, 0.25], ["Al", "4a", 0, 0, 0], ["Ru", "4b", 0.5, 0.5, 0.5], ["O", "24e", 0.2471, 0, 0]], "relaxed_in": "r²SCAN", "before_relaxation": {"source": "a calculated one from the Alexandria database", "space_group": "Fm-3m", "cell": {"a": 7.785}, "sites": [["Sr", "8c", 0.25, 0.25, 0.25], ["Al", "4a", 0, 0, 0], ["Ru", "4b", 0.5, 0.5, 0.5], ["O", "24e", 0.2462, 0, 0]]}}, "values": {"formation_energy_eV_per_atom": -2.615, "energy_above_hull_meV_per_atom": 0, "cohesive_energy_eV_per_atom": 5.67, "band_gap_eV": 0.6, "gap_is_direct": false, "least_direct_gap_eV": 0.93, "density_g_per_cm3": 5.82, "volume_Å3_per_atom": 11.39, "magnetic_order": "antiferromagnetic", "kind_of_order_is_decided_in_this_method": true, "net_moment_μB_per_formula_unit": 0.0, "dimensions_of_bonding": 3, "is_polar": false, "nearest_neighbours_Å": {"Al–O": 1.9, "Ru–O": 1.95, "Sr–O": 2.72}, "neighbours": {"Sr": "12 O at 2.72 Å [SrO₁₂ cuboctahedron]", "Al": "6 O at 1.90 Å [AlO₆ octahedron]", "Ru": "6 O at 1.95 Å [RuO₆ octahedron]", "O": "1 Al at 1.90 Å, 1 Ru at 1.95 Å (Al–O–Ru 180°) and 4 Sr at 2.72 Å"}, "shortest_distances_of_other_pairs_Å": {"Sr–Al": 3.33, "Sr–Ru": 3.33, "Sr–Sr": 3.85, "Al–Ru": 3.85}, "lowest_mixture_of_other_formulas": [{"formula": "Sr4Ru2O9", "space_group": "P321", "share_of_atoms": 0.417, "formation_energy_eV_per_atom": -2.319, "structure_is_from": "the Materials Project"}, {"formula": "Sr2Al6O11", "space_group": "Pnnm", "share_of_atoms": 0.317, "formation_energy_eV_per_atom": -3.332, "structure_is_from": "the Materials Project"}, {"formula": "Sr5Ru4O15", "space_group": "P-3c1", "share_of_atoms": 0.267, "formation_energy_eV_per_atom": -2.084, "structure_is_by_analogy": true}], "energy_above_that_mixture_meV_per_atom": -38}, "notes_on_the_results": {"notes": ["Through its 12 O, Sr shares faces with 6 Sr, 4 Al and 4 Ru, and corners with 12 Sr. Through its 6 O, Al shares faces with 8 Sr, and corners with 6 Ru. Through its 6 O, Ru shares faces with 8 Sr, and corners with 6 Al.", "The relaxed crystal is itself among the listed phases, one from Alexandria.", "Without a U, the gap in r²SCAN of a compound with moments on an open d shell can be several times too narrow."]}, "run_times": {"relaxation_and_ground_state": ["The learned potential PET-MAD, first guess at the structure, which DFT may not use (10 atoms): 9 s on 4 vCPUs (Intel Xeon).", "r²SCAN single point, 8 runs: from 4 s (10 atoms, 6×6×6 k-mesh, light settings) to 14 s (20 atoms, 108 k-points, spin-polarised, light settings) on 4 vCPUs (AMD EPYC), summing to 65 s.", "r²SCAN single point (20 atoms, 245 k-points, spin-polarised): 9 s on 16 vCPUs (AMD EPYC).", "r²SCAN relaxation (10 atoms, 6×6×6 k-mesh, spin-polarised, 5 steps): 7 s on 4 vCPUs (AMD EPYC).", "r²SCAN relaxation (20 atoms, 245 k-points, spin-polarised, 5 steps): 12 s on 16 vCPUs (AMD EPYC).", "r²SCAN single point with band energies, 3 runs (20 atoms, 245 k-points, spin-polarised): from 7 s (bands at 6 k-points) to 14 s (bands at 79 k-points) on 16 vCPUs (AMD EPYC), summing to 32 s.", "Together these used 20 vCPU-minutes."]}}